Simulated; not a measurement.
{"case": "Sn in place of Si at the interface of NiSi(001) on Si(001)", "method": "The results below are calculated by density functional theory, and not measured. Each follows the name of its functional. The learned potential PET-MAD relaxed 297 starting structures. From its lowest, r²SCAN in our DFT code (PAW, 500 eV, Gaussian smearing of 0.1 eV) relaxed 20 to 0.02 eV/Å on a shifted 3×2 k-mesh, and gave the listed sites' values on 5×4. The slab has a dipole correction. Its two ends are held, at the distance that PET-MAD's relaxation or else the clean cell gave, unless r²SCAN's stress across it was over 0.3 GPa and so reset that. HSE06, also in our DFT code, ran on the whole cell at r²SCAN's structures. Its value is its difference from r²SCAN on 3×2, added to r²SCAN's. Taking that on 2×2 instead moves the energies and shifts that are given by up to 0.03 eV. For 5 of HSE06's sites our DFT code warned that a state with a gap or unpaired electrons might lie lower, which wasn't pursued. Band edges are the bulk crystal's in the same functional, placed in the cell by the potential at its atoms. For the lower density, only each region's lowest site, and any undistorted rival of a distorted one, were relaxed again by r²SCAN in a wider cell, with spin where they had it and values on 2×3. The meshes leave a change of under about 0.03 eV between the densities unresolved. A site has spin only where a moment is given. Nothing has spin–orbit coupling.", "check_against_measurements": "This method failed its check against measurements: r²SCAN missed 14 segregation and partition energies at silicides and germanides by 0.46 eV (root mean square), against 0.28 eV for guessing zero, though nearly all of those rest on one study each and about half weren't at equilibrium. Its shifts at the lowest site missed 22 measured changes in the effective barrier, mostly at unknown densities of dopant, by 0.26 eV, against 0.29 eV for guessing no change, and had the right sign for only 11 of the 15 that were 0.1 eV or more. No measurement tested the segregation energy from the semiconductor's interior, which site is lowest, the barriers themselves, or any value in HSE06 or at the lower density.", "numerical_checks": "In 24 cases at contacts, r²SCAN single points in VASP came within 0.08 eV of our DFT code's for one segregation energy each and any shift, and a finer k-mesh moved those by up to 0.04 eV. A longer search found no lower site for that energy but for a form of Se in Si that only a dense sheet can take. A slab thinner by a fifth moved four dopants' energies at one contact by up to 0.07 eV from the semiconductor's interior and 0.13 eV from the metal's.", "limits": "This is one ordered interface at 0 K, with one dopant atom in each cell. It has no steps, dislocations, vacancies, clusters or second phases, which can dominate a real sample, and nothing tests whether so much of the dopant would dissolve.", "interface": "Calculated figures here are r²SCAN's, unless another method is named. NiSi (MnP type, space group Pnma, with a = 5.11, b = 3.35 and c = 5.57 Å before straining) is laid with its (001) face on Si(001), and its [2 1 0] direction along the semiconductor's [0 1 0]. The semiconductor has r²SCAN's own lattice, and the contact is strained to fit it, by +1.3% along that direction and +2.7% across it, with a shear strain of 0.5%. That leaves it under a mean tension of 3.5 GPa, which a relaxed film lacks. That stress lowers a dopant's energy inside the contact by about 0.11 eV for each 5 Å³ that it adds, and does the opposite for one that shrinks the crystal. This orientation was picked because it fits a small cell, and needn't be the one in which a real film grows. The Si ends in a plane of 5 Si (a whole one has 6), with 1 bond between those atoms. The next plane has 1 Ni, and the one over it 6 Si. At the interface, 1 Si and 1 Ni lie off the contact's own sites, and are counted with it. The bonds from the semiconductor to the contact, up to 1.2 times the sum of the covalent radii, are 8 Si–Ni of 2.30 to 2.79 Å and 7 Si–Si of 2.32 to 2.61 Å. The slab has 30 Å of the semiconductor under 17 Å of the contact. The contact's far face is held on the strained crystal's sites, and is bare. Hydrogen closes every bond of the semiconductor's far face. The learned potential PET-MAD searched over where each crystal ends and how the two lie, with single atoms of Ni and Si added or removed, and r²SCAN relaxed 10 of its lowest structures. The lowest of those was taken. Short anneals with that potential then found no lower arrangement of the same atoms, and in r²SCAN another is only 0.07 eV higher. The search may have missed a lower structure, and kept only abrupt ones, so any mixing or further reaction of the two crystals is left out. The structure wasn't compared with a measured one.", "definitions": "The segregation energy is that of the cell with Sn on the lowest site found at the interface, less that with it on the lowest found in one side's interior, both in place of Si. It is negative where the dopant prefers the interface, which reaches from about 3.4 Å under the boundary to 3.7 Å over it. The boundary is the height at which Si, below, meets NiSi. The energies in sites count from that lowest site at the interface. Every cell is neutral and has one dopant, so in an interior too the dopants form a sheet. Its carriers can pass to the other side, 1 to 2 nm away, so that reference isn't a bulk crystal's at a set Fermi level. The shift is the doped cell's barrier for electrons less the clean cell's, from the electrostatic potential at the deep atoms of each side, so that it includes any band bending in the first 1 to 2 nm. The barrier for holes changes by as much the other way. A barrier lies between the Fermi level and a band edge of bulk Si, and is negative where the Fermi level is in that band. Sn was also tried in place of Ni or as an interstitial, with DFT only where the potential put that near the lowest. Sites that replace different atoms are compared at the chemical potentials that the crystals Si and NiSi set.", "warnings": ["In r²SCAN the fit leaves NiSi under a mean tension of 3.5 GPa, which can move a misfitting dopant's energy there by tenths of an eV from a relaxed film's."], "dopant_density_in_1e14_per_cm2": 1.12, "segregation_energy_eV": {"from the interior of Si": {"r2SCAN": -0.68, "HSE06": -0.66}, "from the interior of NiSi": {"r2SCAN": -1.19, "HSE06": -1.1}}, "electron_barrier_shift_eV": {"r2SCAN": -0.03, "HSE06": -0.03}, "lowest_site_at_the_interface": {"relaxed_in": "r2SCAN", "place": "the first atomic layer of Si", "sort": "in place of Si", "height_over_the_boundary_A": 0.1, "neighbours": "2 Ni at 2.53 to 2.72 Å and 3 Si at 2.57 to 2.87 Å", "replaces_atom": 120}, "partition_energy_eV": {"inside NiSi less inside Si": {"r2SCAN": 0.51, "HSE06": 0.44}}, "barriers_eV": {"r2SCAN": {"clean": {"for electrons": 0.67, "for holes": 0.11}, "doped": {"for electrons": 0.64, "for holes": 0.14}}, "HSE06": {"clean": {"for electrons": 0.9, "for holes": 0.25}, "doped": {"for electrons": 0.87, "for holes": 0.28}}}, "at_a_lower_density_in_r2SCAN": {"dopant_density_in_1e14_per_cm2": 0.56, "segregation_energy_eV": {"from the interior of Si": -0.68, "from the interior of NiSi": -1.17}, "electron_barrier_shift_eV": -0.01, "neighbours_at_the_interface": "2 Ni at 2.52 to 2.72 Å and 3 Si at 2.56 to 2.87 Å"}, "sites": [{"relaxed_in": "r2SCAN", "place": "the interior of Si", "sort": "in place of Si", "height_over_the_boundary_A": -13.6, "neighbours": "4 Si at 2.53 to 2.54 Å", "replaces_atom": 74, "counts_as_the_interface": false, "energy_eV": {"r2SCAN": 0.68, "HSE06": 0.66}}, {"relaxed_in": "r2SCAN", "place": "the seventh atomic layer of Si", "sort": "in place of Si", "height_over_the_boundary_A": -8.2, "neighbours": "4 Si at 2.54 Å", "replaces_atom": 96, "counts_as_the_interface": false, "energy_eV": {"r2SCAN": 0.62}}, {"relaxed_in": "r2SCAN", "place": "the third atomic layer of Si", "sort": "in place of Si", "height_over_the_boundary_A": -2.6, "neighbours": "4 Si at 2.56 to 2.60 Å", "replaces_atom": 148, "counts_as_the_interface": true, "energy_eV": {"r2SCAN": 0.37, "HSE06": 0.32}, "electron_barrier_shift_eV": {"r2SCAN": -0.02, "HSE06": -0.02}}, {"relaxed_in": "r2SCAN", "place": "the second atomic layer of Si", "sort": "in place of Si", "height_over_the_boundary_A": -1.1, "neighbours": "1 Ni at 2.50 Å and 3 Si at 2.60 to 2.65 Å", "replaces_atom": 149, "counts_as_the_interface": true, "energy_eV": {"r2SCAN": 0.14}, "electron_barrier_shift_eV": {"r2SCAN": -0.01}}, {"relaxed_in": "r2SCAN", "place": "the first atomic layer of Si", "sort": "in place of Si", "height_over_the_boundary_A": 0.0, "neighbours": "3 Si at 2.55 to 2.72 Å and 1 Ni at 2.62 Å", "replaces_atom": 138, "counts_as_the_interface": true, "energy_eV": {"r2SCAN": 0.05, "HSE06": 0.01}, "electron_barrier_shift_eV": {"r2SCAN": -0.01, "HSE06": -0.01}}, {"relaxed_in": "r2SCAN", "place": "the first atomic layer of Si", "sort": "in place of Si", "height_over_the_boundary_A": 0.1, "neighbours": "2 Ni at 2.53 to 2.72 Å and 3 Si at 2.57 to 2.87 Å", "replaces_atom": 120, "counts_as_the_interface": true, "energy_eV": {"r2SCAN": 0.0, "HSE06": 0.0}, "electron_barrier_shift_eV": {"r2SCAN": -0.03, "HSE06": -0.03}}, {"relaxed_in": "r2SCAN", "place": "the second atomic layer of NiSi", "sort": "in place of Si", "height_over_the_boundary_A": 1.1, "neighbours": "4 Ni at 2.56 to 2.63 Å and 1 Si at 2.71 Å", "replaces_atom": 177, "counts_as_the_interface": true, "energy_eV": {"r2SCAN": 0.12}, "electron_barrier_shift_eV": {"r2SCAN": -0.01}}, {"relaxed_in": "r2SCAN", "place": "the interior of NiSi", "sort": "in place of Si", "height_over_the_boundary_A": 8.5, "neighbours": "6 Ni at 2.46 to 2.55 Å and 2 Si at 2.82 to 2.84 Å", "replaces_atom": 243, "counts_as_the_interface": false, "energy_eV": {"r2SCAN": 1.19, "HSE06": 1.1}}, {"relaxed_in": "r2SCAN", "place": "the interior of NiSi", "sort": "in place of Si", "height_over_the_boundary_A": 8.5, "neighbours": "6 Ni at 2.46 to 2.53 Å and 2 Si at 2.83 Å", "replaces_atom": 259, "counts_as_the_interface": false, "energy_eV": {"r2SCAN": 1.21}}], "change_in_an_electrons_potential_energy": {"about": "In r²SCAN, with the dopant on that lowest site: the median over the other atoms in slices of 4 Å, against the deep atoms of Si.", "height_over_the_boundary_A": [-29, -26, -22, -18, -14, -10, -5, -2, 2, 6, 10, 14, 16], "eV": [0.0, 0.0, 0.0, 0.0, 0.0, 0.0, 0.0, 0.0, 0.03, 0.03, 0.03, 0.03, 0.03]}, "structures": {"about": "Cartesian positions in Å, both relaxed in r²SCAN. The doped one has the lowest site at the interface, and began from PET-MAD's relaxed structure. Atoms count from 1.", "cell": [[3.8496, 7.6993, 0.0], [-7.6993, 7.6993, 0.0], [0.0, 0.0, 60.9708]], "boundary_z": 37.75, "held_atoms": [1, 2, 9, 10, 17, 18, 25, 26, 33, 34, 41, 42, 49, 50, 51, 52, 53, 54, 55, 56, 57, 58, 59, 60, 204, 205, 206, 207, 220, 221, 222, 223, 236, 237, 238, 239, 252, 253, 254, 255, 268, 269, 270, 271], "clean": ["Si 3.535 7.681 7.873", "Si 0.033 1.907 9.158", "Si -5.745 5.756 10.518", "Si -5.783 7.681 11.877", "Si -0.008 11.530 13.237", "Si -3.854 5.755 14.597", "Si 1.920 9.605 15.958", "Si -1.929 3.830 17.319", "Si -0.315 3.832 7.873", "Si 0.033 5.756 9.159", "Si -5.746 9.605 10.518", "Si 1.917 3.831 11.877", "Si -3.858 7.680 13.237", "Si -3.854 9.605 14.598", "Si -1.929 5.755 15.958", "Si -1.929 7.679 17.318", "Si -0.315 7.681 7.873", "Si 0.033 9.606 9.159", "Si 1.954 5.756 10.518", "Si 1.917 7.681 11.877", "Si -3.858 11.530 13.237", "Si -3.854 13.454 14.597", "Si -1.929 9.605 15.958", "Si -1.929 11.529 17.319", "Si -0.315 11.531 7.873", "Si -3.817 5.756 9.159", "Si -1.896 1.906 10.518", "Si -1.933 3.831 11.877", "Si 3.842 7.680 13.237", "Si -0.005 1.906 14.597", "Si -1.930 13.454 15.958", "Si -5.779 7.679 17.318", "Si -4.165 7.681 7.873", "Si -3.817 9.606 9.159", "Si -1.896 5.756 10.518", "Si -1.933 7.681 11.877", "Si -0.008 3.831 13.237", "Si -0.005 5.755 14.597", "Si -5.779 9.605 15.958", "Si -5.779 11.529 17.319", "Si -4.164 11.531 7.873", "Si -3.816 13.456 9.159", "Si -1.896 9.605 10.518", "Si -1.933 11.530 11.877", "Si -0.008 7.680 13.237", "Si -0.005 9.605 14.598", "Si 1.920 5.755 15.958", "Si 1.920 7.679 17.318", "H 2.062 7.680 7.670", "H -7.448 7.681 6.500", "H 0.252 3.832 6.500", "H -1.788 3.831 7.670", "H -1.788 7.683 7.670", "H 0.252 7.680 6.501", "H -1.788 11.531 7.670", "H -3.599 3.832 6.500", "H -5.638 7.681 7.670", "H -3.597 7.682 6.500", "H -5.637 11.531 7.671", "H -3.597 11.531 6.501", "Si -3.854 15.378 18.679", "Si -0.004 1.904 20.039", "Si -1.928 13.454 21.402", "Si -5.778 7.680 22.763", "Si -0.003 11.527 24.118", "Si -3.856 5.751 25.477", "Si 1.924 9.603 26.849", "Si -1.931 3.830 28.212", "Si -3.853 15.369 29.562", "Si -0.005 3.830 18.680", "Si -0.004 5.755 20.040", "Si -5.779 9.603 21.399", "Si -5.778 11.527 22.759", "Si -3.853 7.681 24.125", "Si -3.852 9.607 25.487", "Si -1.932 5.746 26.836", "Si -1.925 7.673 28.185", "Si -0.009 3.836 29.577", "Si -0.004 7.679 18.678", "Si -0.004 9.603 20.039", "Si 1.921 5.755 21.402", "Si 1.921 7.679 22.764", "Si -3.852 11.526 24.119", "Si -3.852 13.449 25.479", "Si -1.923 9.611 26.846", "Si -1.925 11.536 28.213", "Si -0.003 7.657 29.543", "Si -0.004 11.529 18.680", "Si -3.854 5.755 20.040", "Si 1.921 9.602 21.400", "Si -1.928 3.829 22.758", "Si -3.853 15.379 24.125", "Si -0.003 1.907 25.485", "Si -1.929 13.452 26.841", "Si -5.780 7.679 28.197", "Si -0.003 11.531 29.582", "Si -3.854 7.679 18.678", "Si -3.854 9.603 20.039", "Si -1.929 5.756 21.401", "Si -1.928 7.680 22.763", "Si -0.004 3.827 24.118", "Si -0.004 5.748 25.481", "Si -5.779 9.610 26.848", "Si -5.777 11.531 28.218", "Si -3.848 7.685 29.541", "Si -3.854 11.529 18.680", "Si -3.853 13.454 20.041", "Si -1.929 9.602 21.399", "Si -1.928 11.526 22.758", "Si -0.003 7.679 24.126", "Si 0.000 9.606 25.484", "Si 1.923 5.744 26.839", "Si 1.926 7.666 28.195", "Si -3.847 11.535 29.580", "Si -0.022 1.896 30.914", "Si -5.741 5.768 32.292", "Si -5.772 7.706 33.649", "Si 0.009 11.466 35.071", "Si -4.063 5.712 36.398", "Si -1.727 1.905 37.974", "Si -0.002 5.762 30.946", "Si -5.784 9.593 32.247", "Si -5.773 11.502 33.606", "Si -3.907 7.696 35.088", "Si -3.691 9.689 36.354", "Si -2.002 5.783 37.556", "Si -0.018 9.568 30.900", "Si 1.926 5.772 32.310", "Si 1.911 7.706 33.685", "Si -3.771 11.503 34.866", "Si -3.848 13.397 36.214", "Si -2.267 7.785 38.707", "Si -3.834 5.784 30.920", "Si 1.890 9.587 32.263", "Si -1.997 3.822 33.589", "Si 0.010 0.012 35.015", "Si 0.012 1.956 36.363", "Si -2.168 13.195 37.837", "Si -3.844 9.594 30.916", "Si -1.930 5.791 32.313", "Si -1.928 7.685 33.750", "Si -0.072 3.782 34.877", "Si -0.032 5.691 36.228", "Si -5.747 10.341 37.471", "Si -3.840 13.460 30.950", "Si -1.921 9.555 32.285", "Si -1.840 11.497 33.589", "Si 0.027 7.764 35.120", "Si 0.037 9.645 36.636", "Si 1.928 5.040 37.331", "Ni -5.861 9.662 39.691", "Ni 0.779 4.334 40.373", "Si -3.802 9.717 38.960", "Si -4.628 11.447 40.749", "Ni -2.969 8.458 42.410", "Ni -4.143 10.689 43.003", "Si -5.232 9.022 41.822", "Si 1.263 3.597 43.589", "Ni -0.466 6.515 39.768", "Ni -1.244 9.086 40.318", "Si 1.891 6.129 39.381", "Si 0.825 8.195 40.809", "Ni 2.346 5.218 42.394", "Ni 1.210 7.523 43.044", "Si 0.089 5.824 41.917", "Si -1.030 8.241 43.635", "Ni -2.566 11.567 39.612", "Ni -3.786 13.638 40.447", "Si -0.415 10.983 39.132", "Si -5.179 5.426 40.746", "Ni 0.052 9.830 42.382", "Ni -1.050 12.223 43.012", "Si -2.165 10.650 41.739", "Si -3.324 12.884 43.521", "Ni 2.879 8.185 39.696", "Ni -2.376 2.676 40.278", "Si -6.408 7.429 39.241", "Si -0.033 2.162 40.918", "Ni -6.016 6.835 42.350", "Ni 0.485 1.402 43.096", "Si 3.219 7.462 41.904", "Si -1.842 2.031 43.618", "Ni -3.042 5.229 39.689", "Ni -4.279 7.652 40.189", "Si -1.078 4.114 39.054", "Si -2.252 6.872 41.066", "Ni -0.762 3.649 42.432", "Ni -1.870 5.993 43.142", "Si -2.930 4.332 41.829", "Si -4.090 6.748 43.606", "Ni -1.899 9.864 37.856", "Ni -5.660 9.812 45.120", "Ni 0.883 4.401 45.786", "Si -3.396 9.184 44.576", "Si -4.540 11.441 46.317", "Ni -2.997 8.345 47.832", "Ni -5.662 9.812 50.557", "Ni 0.883 4.413 51.214", "Ni -4.153 10.652 48.504", "Si -3.394 9.131 50.017", "Si -5.266 9.025 47.302", "Si 1.271 3.621 49.037", "Si -4.553 11.446 51.802", "Ni -3.007 8.348 53.259", "Ni -4.162 10.658 53.937", "Si -5.272 9.029 52.725", "Si 1.272 3.640 54.471", "Ni -0.269 6.713 45.117", "Ni -1.424 9.052 45.796", "Si 1.985 6.023 44.569", "Si 0.834 8.346 46.332", "Ni 2.389 5.254 47.828", "Ni -0.272 6.728 50.559", "Ni -1.425 9.032 51.223", "Ni 1.233 7.555 48.509", "Si 1.997 6.041 50.020", "Si 0.123 5.926 47.297", "Si -1.034 8.247 49.049", "Si 0.834 8.366 51.802", "Ni 2.382 5.269 53.259", "Ni 1.227 7.579 53.937", "Si 0.117 5.949 52.725", "Si -1.038 8.259 54.471", "Ni -2.580 11.380 45.085", "Ni -3.731 13.657 45.746", "Si -0.329 10.685 44.543", "Si -1.472 12.988 46.323", "Ni 0.073 9.875 47.836", "Ni -2.580 11.353 50.559", "Ni -3.732 13.654 51.218", "Ni -1.078 12.191 48.509", "Si -0.315 10.665 50.019", "Si -2.190 10.575 47.287", "Si -3.342 12.871 49.044", "Si -1.473 12.986 51.803", "Ni 0.073 9.888 53.259", "Ni -1.082 12.198 53.937", "Si -2.192 10.569 52.725", "Si -3.347 12.879 54.471", "Ni 2.803 8.238 45.111", "Ni -2.222 2.855 45.793", "Si -6.454 7.588 44.573", "Si 0.059 2.181 46.320", "Ni -6.080 6.805 47.826", "Ni 2.806 8.269 50.560", "Ni -2.194 2.874 51.222", "Ni 0.459 1.401 48.505", "Si -6.474 7.587 50.016", "Si 3.204 7.461 47.295", "Si -1.810 2.081 49.048", "Si 0.065 2.207 51.802", "Ni -6.087 6.809 53.259", "Ni 0.458 1.419 53.937", "Si 3.197 7.489 52.725", "Si -1.807 2.100 54.471", "Ni -3.364 5.193 45.120", "Ni -4.494 7.520 45.782", "Si -1.099 4.472 44.618", "Si -2.240 6.822 46.326", "Ni -0.705 3.707 47.825", "Ni -3.352 5.193 50.558", "Ni -4.503 7.495 51.216", "Ni -1.845 6.022 48.505", "Si -1.086 4.501 50.016", "Si -2.967 4.398 47.293", "Si -4.109 6.712 49.042", "Si -2.245 6.828 51.801", "Ni -0.697 3.729 53.259", "Ni -1.852 6.039 53.937", "Si -2.962 4.410 52.725", "Si -4.117 6.719 54.471"], "doped": ["Si 3.535 7.681 7.730", "Si 0.033 1.907 9.016", "Si -5.746 5.756 10.376", "Si -5.785 7.681 11.736", "Si -0.011 11.530 13.097", "Si -3.859 5.756 14.458", "Si 1.915 9.605 15.819", "Si -1.936 3.831 17.181", "Si -0.315 3.832 7.730", "Si 0.033 5.756 9.016", "Si -5.746 9.606 10.376", "Si 1.914 3.831 11.736", "Si -3.860 7.681 13.097", "Si -3.859 9.606 14.458", "Si -1.934 5.755 15.819", "Si -1.936 7.680 17.180", "Si -0.315 7.681 7.731", "Si 0.033 9.606 9.016", "Si 1.953 5.756 10.376", "Si 1.914 7.681 11.736", "Si -3.861 11.530 13.097", "Si -3.859 13.455 14.458", "Si -1.935 9.605 15.820", "Si -1.936 11.530 17.182", "Si -0.315 11.531 7.731", "Si -3.817 5.756 9.016", "Si -1.896 1.907 10.376", "Si -1.936 3.831 11.736", "Si 3.839 7.681 13.097", "Si -0.009 1.906 14.458", "Si -1.934 13.454 15.819", "Si -5.786 7.680 17.180", "Si -4.165 7.681 7.730", "Si -3.817 9.606 9.016", "Si -1.897 5.756 10.376", "Si -1.935 7.681 11.736", "Si -0.011 3.831 13.097", "Si -0.009 5.756 14.458", "Si -5.784 9.605 15.819", "Si -5.786 11.530 17.182", "Si -4.164 11.531 7.731", "Si -3.816 13.456 9.016", "Si -1.897 9.606 10.376", "Si -1.936 11.530 11.736", "Si -0.011 7.681 13.097", "Si -0.009 9.605 14.458", "Si 1.915 5.755 15.819", "Si 1.914 7.680 17.180", "H 2.062 7.680 7.527", "H -7.448 7.681 6.357", "H 0.252 3.832 6.357", "H -1.788 3.831 7.527", "H -1.788 7.683 7.528", "H 0.252 7.680 6.358", "H -1.788 11.531 7.528", "H -3.599 3.832 6.357", "H -5.638 7.681 7.527", "H -3.597 7.682 6.358", "H -5.637 11.531 7.528", "H -3.597 11.531 6.358", "Si -3.862 15.379 18.541", "Si -0.013 1.904 19.903", "Si -1.938 13.455 21.265", "Si -5.789 7.679 22.628", "Si -0.015 11.529 23.984", "Si -3.868 5.752 25.346", "Si 1.910 9.605 26.715", "Si -1.944 3.828 28.082", "Si -3.866 15.381 29.426", "Si -0.012 3.831 18.543", "Si -0.013 5.756 19.904", "Si -5.788 9.603 21.265", "Si -5.789 11.528 22.625", "Si -3.865 7.681 23.990", "Si -3.865 9.608 25.351", "Si -1.946 5.746 26.707", "Si -1.940 7.676 28.055", "Si -0.023 3.838 29.452", "Si -0.012 7.680 18.541", "Si -0.013 9.604 19.903", "Si 1.912 5.756 21.266", "Si 1.910 7.680 22.629", "Si -3.864 11.528 23.985", "Si -3.866 13.450 25.348", "Si -1.939 9.611 26.710", "Si -1.943 11.534 28.079", "Si -0.020 7.660 29.418", "Si -0.011 11.530 18.543", "Si -3.862 5.756 19.904", "Si 1.911 9.603 21.265", "Si -1.940 3.830 22.624", "Si -3.865 15.379 23.991", "Si -0.016 1.908 25.350", "Si -1.942 13.453 26.709", "Si -5.794 7.684 28.062", "Si -0.021 11.522 29.444", "Si -3.862 7.680 18.541", "Si -3.863 9.603 19.903", "Si -1.938 5.756 21.265", "Si -1.939 7.680 22.629", "Si -0.016 3.829 23.985", "Si -0.017 5.750 25.350", "Si -5.791 9.614 26.713", "Si -5.793 11.533 28.089", "Si -3.864 7.687 29.410", "Si -3.861 11.530 18.543", "Si -3.863 13.455 19.904", "Si -1.938 9.603 21.264", "Si -1.940 11.528 22.623", "Si -0.015 7.679 23.992", "Si -0.014 9.608 25.350", "Si 1.909 5.747 26.710", "Si 1.909 7.671 28.065", "Si -3.863 11.539 29.450", "Si -0.034 1.899 30.793", "Si -5.757 5.771 32.147", "Si -5.765 7.696 33.519", "Si -0.035 11.488 34.928", "Si -4.065 5.706 36.306", "Sn -1.801 1.759 37.794", "Si -0.020 5.764 30.822", "Si -5.796 9.599 32.131", "Si -5.771 11.525 33.475", "Si -3.920 7.702 34.997", "Si -3.701 9.704 36.283", "Si -2.022 5.776 37.507", "Si -0.036 9.569 30.780", "Si 1.919 5.788 32.177", "Si 1.892 7.710 33.571", "Si -3.789 11.509 34.769", "Si -3.853 13.397 36.132", "Si -2.271 7.779 38.679", "Si -3.855 5.773 30.774", "Si 1.876 9.587 32.144", "Si -2.016 3.819 33.473", "Si 0.018 -0.013 34.875", "Si 0.146 1.973 36.131", "Si -2.165 13.171 37.754", "Si -3.862 9.597 30.788", "Si -1.963 5.776 32.174", "Si -1.975 7.664 33.604", "Si -0.067 3.828 34.737", "Si -0.058 5.695 36.154", "Si -5.749 10.359 37.429", "Si -3.855 13.475 30.809", "Si -1.945 9.556 32.163", "Si -1.878 11.513 33.454", "Si -0.034 7.729 34.964", "Si -0.194 9.626 36.406", "Si 1.914 5.067 37.263", "Ni -5.890 9.633 39.646", "Ni 0.817 4.366 40.382", "Si -3.830 9.697 38.930", "Si -4.633 11.425 40.740", "Ni -2.966 8.459 42.397", "Ni -4.141 10.680 42.986", "Si -5.233 9.015 41.794", "Si 1.264 3.596 43.587", "Ni -0.442 6.545 39.761", "Ni -1.215 9.101 40.271", "Si 1.905 6.143 39.328", "Si 0.854 8.214 40.812", "Ni 2.351 5.210 42.402", "Ni 1.214 7.529 43.048", "Si 0.096 5.845 41.912", "Si -1.027 8.249 43.627", "Ni -2.587 11.549 39.583", "Ni -3.789 13.606 40.454", "Si -0.436 11.022 39.095", "Si -5.193 5.416 40.729", "Ni 0.058 9.840 42.369", "Ni -1.057 12.219 42.995", "Si -2.161 10.639 41.714", "Si -3.324 12.880 43.514", "Ni 2.949 8.136 39.758", "Ni -2.392 2.710 40.268", "Si -6.402 7.371 39.207", "Si -0.038 2.192 40.900", "Ni -6.013 6.830 42.347", "Ni 0.492 1.406 43.085", "Si 3.232 7.439 41.929", "Si -1.834 2.039 43.608", "Ni -3.058 5.269 39.675", "Ni -4.291 7.640 40.173", "Si -1.071 4.201 39.122", "Si -2.238 6.888 41.048", "Ni -0.758 3.664 42.423", "Ni -1.866 6.001 43.130", "Si -2.936 4.355 41.814", "Si -4.087 6.747 43.595", "Ni -1.944 9.876 37.810", "Ni -5.658 9.811 45.115", "Ni 0.881 4.401 45.785", "Si -3.394 9.183 44.566", "Si -4.540 11.442 46.313", "Ni -2.996 8.346 47.828", "Ni -5.662 9.813 50.556", "Ni 0.883 4.414 51.212", "Ni -4.152 10.653 48.501", "Si -3.393 9.131 50.014", "Si -5.264 9.024 47.296", "Si 1.272 3.622 49.035", "Si -4.553 11.447 51.801", "Ni -3.007 8.349 53.259", "Ni -4.162 10.658 53.937", "Si -5.272 9.029 52.725", "Si 1.272 3.640 54.471", "Ni -0.270 6.717 45.110", "Ni -1.422 9.054 45.789", "Si 1.986 6.021 44.568", "Si 0.835 8.349 46.324", "Ni 2.389 5.255 47.824", "Ni -0.271 6.729 50.557", "Ni -1.424 9.033 51.220", "Ni 1.235 7.556 48.503", "Si 1.997 6.042 50.016", "Si 0.123 5.928 47.292", "Si -1.032 8.247 49.046", "Si 0.834 8.366 51.801", "Ni 2.382 5.269 53.259", "Ni 1.227 7.579 53.937", "Si 0.117 5.949 52.725", "Si -1.038 8.259 54.471", "Ni -2.581 11.378 45.077", "Ni -3.728 13.658 45.741", "Si -0.329 10.688 44.532", "Si -1.471 12.988 46.317", "Ni 0.075 9.876 47.832", "Ni -2.580 11.354 50.557", "Ni -3.731 13.655 51.216", "Ni -1.077 12.191 48.503", "Si -0.315 10.666 50.015", "Si -2.189 10.575 47.281", "Si -3.341 12.871 49.041", "Si -1.472 12.987 51.803", "Ni 0.073 9.888 53.259", "Ni -1.082 12.198 53.937", "Si -2.192 10.569 52.725", "Si -3.347 12.879 54.471", "Ni 2.806 8.242 45.104", "Ni -2.221 2.858 45.784", "Si -6.452 7.590 44.564", "Si 0.060 2.182 46.316", "Ni -6.079 6.805 47.822", "Ni 2.807 8.270 50.559", "Ni -2.193 2.874 51.221", "Ni 0.461 1.401 48.501", "Si -6.473 7.587 50.013", "Si 3.206 7.462 47.288", "Si -1.809 2.082 49.046", "Si 0.066 2.208 51.801", "Ni -6.087 6.809 53.259", "Ni 0.458 1.419 53.937", "Si 3.197 7.489 52.725", "Si -1.807 2.100 54.471", "Ni -3.363 5.194 45.110", "Ni -4.492 7.520 45.774", "Si -1.098 4.479 44.610", "Si -2.240 6.824 46.320", "Ni -0.704 3.707 47.822", "Ni -3.352 5.193 50.556", "Ni -4.503 7.496 51.214", "Ni -1.845 6.023 48.501", "Si -1.087 4.502 50.013", "Si -2.966 4.399 47.286", "Si -4.108 6.712 49.039", "Si -2.244 6.828 51.801", "Ni -0.697 3.729 53.259", "Ni -1.852 6.039 53.937", "Si -2.962 4.410 52.725", "Si -4.117 6.719 54.471"]}, "run_times": ["r²SCAN relaxation in our DFT code, 21 runs (271 to 272 atoms): 336 to 885 s each on 16 vCPUs (AMD EPYC, Intel Xeon).", "search of the dopant's sites with the learned potential PET-MAD (271 atoms): 1,334 s on 16 vCPUs (AMD EPYC).", "r²SCAN single point in our DFT code, 13 runs (2 to 271 atoms): 3 to 363 s each on 16 vCPUs (AMD EPYC).", "r²SCAN single point in our DFT code, 17 runs (271 to 542 atoms): 337 to 769 s each on 32 vCPUs (AMD EPYC).", "HSE06 single point in our DFT code, 6 runs (271 atoms): 398 to 1,128 s each on 60 vCPUs (AMD EPYC, Intel Xeon).", "HSE06 single point in our DFT code, 6 runs (271 atoms): 437 to 927 s each on 32 vCPUs (AMD EPYC).", "r²SCAN relaxation in our DFT code, 4 runs (542 atoms): 665 to 854 s each on 60 vCPUs (AMD EPYC, Intel Xeon).", "r²SCAN band edges of a bulk crystal in our DFT code, 2 runs (2 atoms): 5 s each on 16 vCPUs (AMD EPYC).", "HSE06 band edges of a bulk crystal in our DFT code (2 atoms): 7 s on 16 vCPUs (AMD EPYC)."]}